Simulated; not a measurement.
{"formula": "TiCoRuGa", "space_group": "F-43m", "property": "Bader charges", "method": {"name": "r²SCAN, with Bader's analysis of the density", "program": "our DFT code", "known_error": "In our tests on over 100 crystals, our DFT code's and VASP's mean charges of an element differed by 0.01 e in the median, and by about 0.3 e at most, in perchlorates, where our DFT code's match a calculation with all the electrons."}, "notes": ["A Bader charge is not an oxidation state: in a salt it's usually smaller, and in an alloy it also counts how the atoms share the space.", "Our own script averages the atoms' charges, and gives any maximum of the density on a bond between two like atoms of a non-metal or metalloid to those atoms.", "Electrons between the atoms, as in an electride, count as an atom's unless the density has a maximum there."], "caution": "The crystal's structure or ground state is in some doubt; see the notes after the results.", "structure": {"cell": {"a": 5.921}, "sites": [["Ti", "4a", 0, 0, 0], ["Co", "4c", 0.25, 0.25, 0.25], ["Ru", "4d", 0.75, 0.75, 0.75], ["Ga", "4b", 0.5, 0.5, 0.5]], "relaxed_in": "r²SCAN", "starting_structure": "a calculated one, made by putting other elements into a structure from the Materials Project or the Crystallography Open Database and relaxing it with the learned potential PET-OMat"}, "values": {"mean_charges_e": {"Ti": 1.43, "Co": -0.54, "Ru": -1.1, "Ga": 0.21}, "mean_basin_volumes_Å3": {"Ti": 8.9, "Co": 13.2, "Ru": 17.7, "Ga": 12.0}}, "ground_state": {"method": "r²SCAN", "program": "our DFT code", "energy_above_hull_meV_per_atom": 0, "magnetic_order": "none"}, "notes_on_the_results": {"notes": ["The remaining notes are on the crystal's structure and ground state.", "The ground state's bands, in r²SCAN, touch or overlap only slightly, and that functional can close a real gap."]}, "run_times": {"this_property": ["Our DFT code, r²SCAN single point with Bader charges (4 atoms, 16×16×16 k-mesh): 12 s on 4 vCPUs (AMD EPYC)."]}}